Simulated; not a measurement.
{"formula": "Zr5Ti7O24", "space_group": "Pc", "property": "point defect", "of": {"defect": "Ti on Zr's site", "site": ["Zr", "2a", 0, 0.0793, 0]}, "method": {"name": "r²SCAN supercell at one k-point, searched from several starting structures in PBEsol, relaxed in VASP, given its energies by single points in our DFT code, corrected for its size, and set against HSE06's band edges", "program": "VASP 6.6.1 for the supercells' structures, with our DFT code for their energies, our DFT code for the band edges and the permittivity, and pydefect 0.10.1 for the correction", "known_error": "This sort of defect wasn't checked systematically, but donors' levels deeper than 0.1 eV were 0.4 eV from measured ones on average, and anion vacancies' 0.6 eV; formation energies were 0.5 eV off for Schottky and Frenkel pairs, nearly all in halides, and a like calculation of neutral oxygen vacancies was 0.8 eV off. All those tests but the oxygen vacancies' had VASP's energies for the supercells, and not our DFT code's. The cells weren't relaxed again in our DFT code, which would usually change the energies only slightly."}, "notes": ["Where Ti has a partly filled d or f shell, its levels are less sure, since r²SCAN misplaces such a shell.", "The remaining notes are on the crystal's structure and ground state.", "In a wide-gap oxide of Ti, V, Nb, Ta, Mo or W, the gap in r²SCAN is typically 0 to 15% below the measured edge of absorption, by our tests."], "caution": "Some of these results are doubtful; see the notes after them.", "structure": {"cell": {"a": 5.352, "b": 14.392, "c": 11.375, "beta": 118.16}, "sites": [["Zr", "2a", 0, 0.0793, 0], ["Zr", "2a", -0.0001, 0.2516, 0.466], ["Zr", "2a", 0.2874, 0.2568, 0.2207], ["Zr", "2a", 0.4994, 0.2549, 0.9707], ["Zr", "2a", 0.7786, 0.251, 0.7159], ["Ti", "2a", 0.2982, 0.4179, 0.6835], ["Ti", "2a", 0.3534, 0.0835, 0.7489], ["Ti", "2a", 0.4155, 0.4204, 0.4347], ["Ti", "2a", 0.4724, 0.0847, 0.4928], ["Ti", "2a", 0.8022, 0.4223, 0.1843], ["Ti", "2a", 0.8403, 0.0845, 0.2418], ["Ti", "2a", 0.9175, 0.419, 0.9337], ["O", "2a", 0.0141, 0.3302, 0.6259], ["O", "2a", 0.0565, 0.34, 0.328], ["O", "2a", 0.072, 0.0065, 0.1698], ["O", "2a", 0.0834, 0.3317, 0.8738], ["O", "2a", 0.0777, 0.0225, 0.4038], ["O", "2a", 0.1894, 0.4887, 0.5177], ["O", "2a", 0.1939, 0.1678, 0.8156], ["O", "2a", 0.198, 0.4902, 0.2686], ["O", "2a", 0.2263, 0.1692, 0.3536], ["O", "2a", 0.2847, 0.1814, 0.065], ["O", "2a", 0.3235, 0.1621, 0.6029], ["O", "2a", 0.4477, 0.3372, 0.5779], ["O", "2a", 0.5115, 0.3382, 0.1253], ["O", "2a", 0.5539, 0.3383, 0.8287], ["O", "2a", 0.5504, 0.0024, 0.6509], ["O", "2a", 0.5774, 0.0079, 0.909], ["O", "2a", 0.5922, 0.3347, 0.3775], ["O", "2a", 0.6928, 0.4904, 0.0182], ["O", "2a", 0.6956, 0.4869, 0.7674], ["O", "2a", 0.6945, 0.1738, 0.3105], ["O", "2a", 0.7139, 0.1636, 0.8478], ["O", "2a", 0.7669, 0.1699, 0.5606], ["O", "2a", 0.8276, 0.1657, 0.1039], ["O", "2a", 0.9457, 0.339, 0.0776]], "relaxed_in": "r²SCAN", "starting_structure": "a calculated one from the Materials Project"}, "values": {"host_band_gap_eV": 4.84, "stable_charges": [2, 0], "transition_levels": [{"charges": "+2/0", "above_valence_band_eV": 0.79, "below_conduction_band_eV": 4.05}], "formation_energy_with_fermi_level_at_valence_band_top_eV": {"+2": null, "0": -0.42}, "formation_energy_with_fermi_level_in_mid_gap_eV": -0.42, "growth_for_these_energies": {"favours_the_defect": "most", "chemical_potentials_from_elements_at_0_K_eV": {"Ti": -7.78, "Zr": -9.03}, "in_equilibrium_with": ["the phases into which the crystal would decompose, in its place", "solid TiO₂ from the Materials Project", "solid ZrO₂ from the Materials Project"]}}, "ground_state": {"method": "r²SCAN", "program": "our DFT code", "energy_above_hull_meV_per_atom": 13, "magnetic_order": "none"}, "notes_on_the_results": {"notes": ["Its formation energy is below zero at every Fermi level, so either the crystal takes up this defect in bulk, or a competing phase that would limit it isn't listed.", "Charges from +2 to −2 were calculated, in a supercell of 144 atoms whose images lie 10.7 Å apart. There, at one mean-value k-point, away from Γ, VASP relaxed 19 defect structures with PBEsol, and then, with r²SCAN, the best at each charge that the defect held. A relaxation stops, often at its first step in the second functional, once it is predicted to gain under 4 meV more in the first or 8 meV in the second, and that gain is counted. One that runs out of steps may have up to 50 meV left. The size correction (after Kumagai and Oba) uses a static permittivity of 22 to 65 by axis. Of three sites it is on the one that is lowest at a charge of 0, by 1.04 and 1.13 eV in PBEsol. Its other charges were started only there, and on another site its levels may differ. Of the five sites that Zr has, only three were calculated.", "Aligned by the mean electrostatic potential, HSE06's valence-band top lies 0.68 eV below r²SCAN's, and its conduction-band bottom 0.60 eV above r²SCAN's, whose gap is 3.55 eV with the supercell's settings. Unless it is said below, a deep level stays put while those edges move, so its depth changes by that edge's shift.", "The formation energies and levels are from single points in our DFT code with r²SCAN, at the same k-point, on the structures that VASP relaxed: the perfect cell's and the defect's at charges of +2, +1 and 0, and also as the trapped hole distorts it. The elements' energies are our DFT code's too, as the chemical potentials are. The structures, the spins, the orbitals that decide which states count and the relaxation that follows a capture are VASP's. So are r²SCAN's own gap and band edges above, and the energy by which the perfect crystal traps a carrier, which therefore compares only roughly with the energies here.", "The level (+2/0) takes more than one electron at once (negative U), and there the charge +1 lies 0.21 eV higher with its hole self-trapped (and its self-interaction taken out).", "At a charge of 0, it has 6 O at 1.86 to 2.15 Å, where Zr had 6 O at 1.99 to 2.24 Å. At a charge of +2, it has 6 O at 1.83 to 2.10 Å, where Zr had 6 O at 1.99 to 2.24 Å, and lies 0.3 Å off the site, and one O atom has moved 1.0 Å towards the defect's site, and two O have formed a bond of 1.49 Å.", "These energies put the crystal 13 meV per atom above its competing phases of other formulas, which is within the functional's error, so it is taken as level with them, which narrows the chemical potentials' range or fixes them.", "The following capture's numbers are only for information, and aren't settled, since one of its two states is never stable. At a charge of +1 the defect can capture an electron from the conduction-band bottom, which frees 4.26 eV. The atoms then move, by 2.1 amu^½ Å in mass-weighted distance, and give 0.94 eV to phonons, so the emission peaks at 3.31 eV. Of that relaxation, 0.23 eV is the correction for the cell's size, mostly for the ions' polarisation beyond it. The motion and its forces are only those within the cell. By the forces that set off that motion, the phonons' mean energy is 62 meV, and so the Huang–Rhys factor is 15. That makes the band 0.57 eV wide at half its height in the cold, and 0.63 eV at 300 K. The two states' parabolas cross 2.9 eV up, which is the classical barrier to capture without light. Any error in HSE06's gap passes into these energies. This capture is at the level (+1/0), 0.58 eV above the valence-band top and 4.26 eV below the conduction-band bottom. That isn't among the levels above, since the state at a charge of +1 misses being stable by 0.21 eV where it comes nearest. In that state the hole traps itself. 60% of its orbital is on one O, with 19% in all on two more O nearby. The first O's 3 bonds to Ti, of 1.87 to 2.14 Å, lengthen by between 0.09 and 0.13 Å.", "With the Fermi level at the valence-band top, the formation energy is −1.00 eV at a charge of +1. By these runs that charge is never stable.", "O₂ is taken as no richer than at 1000 K and 1 bar, and all else is at 0 K. With the Fermi level near enough to the valence-band top its energy is below zero, so it would form until it had pushed the Fermi level back.", "By this method, but for the move of the valence-band top to HSE06's, the last hole at a charge of +2 is bound hardly more deeply, if at all, than one that traps itself in the perfect crystal, which gains 0.58 eV with its self-interaction avoided. So it may belong or pass to the host, and that charge may not be stable. An electron that might trap itself beside it wasn't sought. This Ti has no valence electron left to give once the defect's charge is 0, so at +2 the further holes are on the host's atoms. Only the nearest neighbours are listed, so longer bonds may be left out. In such a compound of Ti, HSE06's gap may be too wide as well as too narrow, and the levels' depths err with it. The edges' error also passes into the formation energies of charged states, and of those with a shallow or localised carrier.", "With two or more holes, this defect may have a lower structure than the search found, since the atoms around it can then bond or move in more ways than were tried. So the values that this is likeliest to change aren't given, and the others are for the structures that were found."]}, "run_times": {"this_property": ["Our DFT code, r²SCAN single point, 6 runs: from 83 s (72 atoms, 20 k-points) to 5.7 min (144 atoms, 1 k-point, spin-polarised, charged cell) on 4 vCPUs (Intel Xeon), summing to 17 min.", "Our DFT code, HSE06 single point with band energies (72 atoms, 8 k-points, bands at 3 k-points): 11 min on 32 vCPUs (Intel Xeon).", "Our DFT code, r²SCAN single point with band energies, 2 runs (72 atoms, 24 k-points): 99 s (bands at 4 k-points) and 4.6 min (bands at 12 k-points) on 4 vCPUs.", "Our DFT code, r²SCAN DFPT Γ-point phonons, permittivity and Born charges with their ground state (72 atoms, 20 k-points, further k-points of its own for the field's response): 17 min on 16 vCPUs (AMD EPYC).", "pydefect, finite-size charge corrections, 24 runs: 2 to 10 s each on 4 vCPUs, summing to 1.7 min.", "Its runs, timed or not, include those on the perfect crystal, and any on an element, but not those behind its hull of competing phases."]}}